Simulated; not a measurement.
{"formula": "ScInF6", "space_group": "R-3", "property": "spin–orbit splittings at the band edges", "method": {"name": "r²SCAN with spin–orbit coupling", "program": "dft", "known_error": "In our tests on 11 semiconductors with no atom heavier than tellurium, r²SCAN's split-off energies were typically 5% under the measured ones (in Carrier and Wei, arXiv:cond-mat/0403409), while its gaps are usually too narrow, and its spin splittings have had only one test against measurement (Sakano et al., arXiv:1205.3005)."}, "notes": ["The bands, and so the gap, were made self-consistent with spin–orbit coupling, with no atom moved.", "The crystal has an inversion, which with time reversal keeps every level twofold, so no band's spins are split.", "The remaining notes are on the crystal's structure and ground state.", "The gap of a halide in r²SCAN is typically 25 to 35% too narrow, by our tests."], "values": {"r²SCAN_gap_without_the_coupling_eV": 6.91, "r²SCAN_gap_with_the_coupling_eV": 6.9, "valence_top_at": "Γ", "conduction_bottom_at": "Γ", "valence_spin_splitting_meV": 0, "valence_spin_splitting_coefficient_α_eV_Å": 0, "conduction_spin_splitting_meV": 0, "conduction_spin_splitting_coefficient_α_eV_Å": 0}, "structure": {"cell": {"a": 5.452, "c": 14.249}, "sites": [["Sc", "3a", 0, 0, 0], ["In", "3b", 0, 0, 0.5], ["F", "18f", 0.0052, 0.4027, 0.7487]], "relaxed_in": "r²SCAN", "starting_structure": "a calculated one, made by putting other elements into a structure from the Materials Project or the Crystallography Open Database and relaxing it with the learned potential PET-OMat"}, "ground_state": {"method": "r²SCAN", "program": "dft", "energy_above_hull_meV_per_atom": 1, "magnetic_order": "none"}, "notes_on_the_results": {"notes": ["Without the coupling, neither edge is a threefold level that lies clear of the other bands, so no split-off energy is given."]}, "run_times": {"this_property": ["r²SCAN+SOC single point with band energies (8 atoms, 98 k-points, with a search for the band edges over many further k-points): 6 s on 16 vCPUs (AMD EPYC)."]}}